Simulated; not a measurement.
{"material": "amorphous SiO₂/largely crystalline HfO₂ with an oxide layer of 75% Sn and 25% W", "family": "dipole layers between amorphous silica and largely crystalline hafnia", "design": {"dopant": "Sn", "codopant": "W", "share": 25}, "added_cations_1e14_per_cm2": {"Sn": 5.44, "W": 1.81}, "method": "Learned potentials made this structure. NEP89 quenched the two films, and PET-MAD relaxed them, and then, with every mass set to 25 u, melted the middle of the stack at 5000 K, held it at 3200 K for 4.5 ps, cooled it to 1400 K in 9 ps and then to 100 K, and relaxed it. r²SCAN at 500 eV (PAW, Γ point, dipole correction) then relaxed it for up to 12 steps, towards 0.12 eV/Å. Atoms tagged 0 stayed where the potentials put them, and those tagged 2 moved as one body. The undoped stacks' and crystalline oxides' values were calculated beforehand in the DFT code, with the same PAW files. A threshold shift is the vacuum step of a blank, which is the same stack with a layer of HfO₂, less this stack's.", "check_against_measurements": "This method missed its check: for six elements, differences between mean shifts were 0.32 V off, where 0.25 was allowed and predicting no change gives 0.44. That supports a large change's direction, and not its size. The other quantities are unchecked. No measured shift was compared for Sn. No measured shift was compared for W.", "limits": "There is no silicon channel, gate metal or fixed charge, and the layer was put at the interface by hand. The potentials have no explicit long-range electrostatics. PET-MAD's energies favour large dipoles more than r²SCAN's do, so it probably exaggerates differences between layers. The slab's free faces can set its gap. The melt's height is fixed by an assumed volume for each oxide, which the added thickness mostly repeats.", "note": "This is one small glass. Its step scatters from glass to glass by 0.6 to 1.2 V, depending on the layer, so only the mean of many is a prediction. A state's shares are as the DFT code divides it among the atoms, and another division would give other shares.", "zero_of_the_shifts": "The blank only adds HfO₂ to HfO₂, which should shift nothing, yet its vacuum step lies 0.26 ± 0.05 V from that of the stack with no layer, for an unknown cause. So the zero of these shifts is unsure by about that much, and those from the blank were mostly more negative than the measured ones. This layer's mean shift is negative from the blank and positive from the stack with no layer, so the calculation doesn't show which way it moves a threshold.", "threshold_shift_of_all_cells_V": {"mean": -0.111, "standard_error": 0.076, "cells": 116, "mean_from_the_stack_with_no_layer": 0.153}, "r2SCAN": {"vacuum_step_hafnia_less_silica_eV": -1.877, "slab_gap_eV": 3.0, "highest_filled_state_shares": {"O": 0.94, "Si": 0.0, "Hf": 0.03, "W": 0.0, "Sn": 0.02}, "lowest_empty_state_shares": {"O": 0.59, "Si": 0.01, "Hf": 0.02, "W": 0.02, "Sn": 0.35}, "threshold_shift_V": 0.284, "largest_force_left_eV_per_angstrom": 0.056, "dopants": {"Sn": {"effective_coordination_number": 4.22, "oxygen_bond_angstrom": 1.985, "share_of_its_oxygens_on_Si": 0.26, "share_of_its_oxygens_on_Hf": 0.37}, "W": {"effective_coordination_number": 4.4, "oxygen_bond_angstrom": 1.835, "share_of_its_oxygens_on_Si": 0.11, "share_of_its_oxygens_on_Hf": 0.56}}, "Si_O_Si_bridges": 45, "oxygens_on_one_Si": 6, "O_O_bonds": 0}, "structure_from_the_learned_potentials": {"cell_angstrom": [10.5, 10.5, 30.0], "elements": "O O O Si O Si O Si O O O Si Si O Si O Si O O Si O O O Si Si O O O Si Si O Si O Si O Si O Si O Si O O Si O Si O O O O Si O O O O O O O O O O Si O Si O Si O O O O O Si O O O O O Hf O Hf Hf Hf Hf O O O O Hf O O Hf O O Hf O O Hf O O Hf O O O Hf O O O O Hf O Hf Hf O O O Hf O Hf O Hf O Hf O O Hf O O O O O O O O O O Hf Hf O Hf O Hf O O Hf O O O W O O Sn O Sn O O Sn O O Sn O O O W Sn O O Sn O O O O", "tags": "00010110010111000001011011011100011010101001101101001010110000110101000111112111221121212222221222112111212122122211121211122221211211212212211211111111111111111111111111", "positions_angstrom": [[5.747, 2.725, 7.771], [1.735, 3.892, 5.802], [0.318, 4.396, 7.949], [6.253, 3.066, 9.266], [6.294, 5.914, 7.631], [4.566, 3.436, 11.743], [1.362, 3.799, 10.186], [0.259, 4.372, 6.321], [9.318, 0.576, 5.54], [8.042, 5.372, 12.61], [5.131, 6.697, 5.535], [9.615, 8.85, 11.234], [0.507, 4.953, 9.452], [0.49, 2.147, 12.146], [8.843, 1.992, 6.201], [10.344, 5.91, 5.918], [7.461, 5.685, 8.733], [9.013, 8.357, 6.18], [1.593, 8.544, 7.904], [6.624, 8.992, 11.265], [6.5, 4.325, 5.58], [5.56, 8.83, 10.039], [9.925, 10.115, 12.215], [5.953, 2.95, 6.182], [1.518, 7.99, 9.409], [6.538, 7.88, 12.418], [3.918, 0.04, 8.767], [9.679, 5.116, 10.391], [8.656, 6.021, 11.263], [4.216, 8.935, 9.157], [9.634, 3.344, 5.711], [9.035, 6.769, 6.382], [1.346, 0.962, 8.573], [1.486, 3.38, 11.751], [5.692, 2.43, 12.365], [6.416, 5.857, 6.001], [0.328, 8.756, 10.176], [2.049, 9.017, 6.422], [6.757, 1.754, 10.054], [10.226, 0.905, 8.604], [7.46, 6.394, 10.197], [4.352, 7.884, 7.874], [3.193, 3.701, 6.53], [1.272, 6.389, 9.441], [3.987, 5.574, 13.909], [0.735, 9.336, 5.564], [2.959, 8.379, 10.048], [4.588, 4.803, 12.601], [9.304, 1.963, 7.77], [6.801, 1.461, 11.665], [8.743, 6.346, 7.955], [9.842, 10.011, 7.877], [1.06, 4.674, 12.636], [4.4, 3.028, 5.617], [8.135, 9.058, 10.612], [3.531, 5.275, 7.011], [5.049, 3.707, 10.191], [3.039, 2.884, 11.888], [7.236, 1.981, 5.865], [2.794, 10.474, 6.529], [9.833, 9.723, 6.277], [7.792, 6.409, 5.427], [9.774, 1.173, 11.711], [8.324, 1.749, 12.167], [3.943, 6.858, 6.637], [9.751, 1.068, 10.106], [7.516, 4.09, 9.05], [9.56, 7.302, 11.85], [2.828, 7.73, 5.824], [3.059, 2.506, 7.652], [2.815, 0.906, 7.882], [6.365, 10.443, 11.946], [7.943, 7.42, 15.357], [5.636, 7.438, 17.448], [3.156, 4.545, 14.915], [2.072, 5.367, 20.356], [0.477, 5.473, 24.143], [9.035, 2.722, 17.231], [9.141, 3.579, 19.157], [0.501, 1.225, 20.473], [2.228, 8.137, 23.038], [7.476, 5.474, 24.143], [0.496, 2.756, 19.083], [0.457, 10.46, 18.873], [7.477, 6.726, 22.559], [9.23, 0.098, 20.68], [9.226, 8.137, 23.041], [5.702, 2.567, 20.992], [7.474, 4.002, 22.755], [5.723, 2.886, 23.045], [0.475, 9.252, 22.755], [9.225, 4.326, 24.57], [7.478, 0.221, 24.149], [7.474, 1.475, 22.567], [2.052, 8.69, 17.018], [0.476, 0.22, 24.149], [5.731, 9.574, 24.57], [2.226, 4.324, 24.572], [2.384, 3.775, 19.1], [2.269, 2.611, 20.891], [7.479, 9.255, 22.752], [5.939, 7.826, 20.671], [7.561, 6.489, 20.381], [3.123, 0.436, 18.429], [5.721, 1.518, 24.521], [7.884, 7.628, 18.646], [2.224, 6.766, 24.51], [0.497, 6.616, 20.489], [5.726, 6.769, 24.513], [3.975, 5.474, 24.141], [5.72, 3.83, 19.335], [3.973, 4.0, 22.753], [9.224, 9.572, 24.573], [9.228, 1.516, 24.521], [2.097, 9.136, 18.987], [0.41, 7.848, 18.942], [5.885, 8.922, 18.755], [2.224, 1.514, 24.524], [9.315, 9.252, 19.083], [5.724, 4.328, 24.567], [3.856, 1.109, 20.524], [4.128, 2.523, 19.073], [2.194, 10.498, 20.738], [2.224, 2.883, 23.048], [0.476, 6.725, 22.558], [3.976, 6.726, 22.557], [2.229, 9.572, 24.568], [5.522, 0.017, 20.35], [9.228, 6.767, 24.515], [9.169, 7.863, 20.906], [2.194, 7.827, 20.901], [0.476, 1.474, 22.566], [4.081, 5.074, 18.931], [3.93, 8.234, 19.167], [9.224, 2.886, 23.047], [3.998, 6.579, 20.349], [3.973, 1.475, 22.566], [5.729, 8.137, 23.039], [9.388, 5.338, 20.166], [3.978, 0.221, 24.148], [3.981, 9.254, 22.754], [9.219, 2.614, 20.923], [7.344, 1.034, 20.482], [0.476, 4.0, 22.756], [1.197, 4.838, 17.704], [7.418, 4.882, 15.65], [1.661, 4.169, 16.059], [7.379, 5.016, 18.508], [0.703, 0.367, 15.107], [1.046, 6.402, 13.559], [5.866, 5.328, 20.685], [7.031, 6.584, 13.83], [5.413, 0.005, 17.416], [5.282, 6.199, 14.631], [0.615, 9.022, 15.792], [2.965, 6.739, 13.445], [5.58, 2.821, 17.093], [7.309, 3.008, 16.165], [2.78, 3.017, 17.105], [0.789, 5.67, 15.367], [7.378, 2.529, 19.148], [4.225, 1.34, 17.182], [7.227, 6.46, 16.956], [7.533, 10.177, 18.914], [8.009, 1.53, 15.107], [9.736, 1.201, 16.049], [3.707, 1.052, 15.594], [9.496, 9.722, 16.88], [0.336, 8.135, 14.06], [0.526, 2.957, 15.502]]}, "structure_after_r2SCAN": {"cell_angstrom": [10.5, 10.5, 30.0], "elements": "O O O Si O Si O Si O O O Si Si O Si O Si O O Si O O O Si Si O O O Si Si O Si O Si O Si O Si O Si O O Si O Si O O O O Si O O O O O O O O O O Si O Si O Si O O O O O Si O O O O O Hf O Hf Hf Hf Hf O O O O Hf O O Hf O O Hf O O Hf O O Hf O O O Hf O O O O Hf O Hf Hf O O O Hf O Hf O Hf O Hf O O Hf O O O O O O O O O O Hf Hf O Hf O Hf O O Hf O O O W O O Sn O Sn O O Sn O O Sn O O O W Sn O O Sn O O O O", "tags": "00010110010111000001011011011100011010101001101101001010110000110101000111112111221121212222221222112111212122122211121211122221211211212212211211111111111111111111111111", "positions_angstrom": [[5.747, 2.725, 7.771], [1.735, 3.892, 5.802], [0.318, 4.396, 7.949], [6.268, 3.057, 9.255], [6.294, 5.914, 7.631], [4.628, 3.451, 11.732], [1.404, 3.798, 10.182], [0.259, 4.372, 6.321], [9.318, 0.576, 5.54], [8.108, 5.35, 12.574], [5.131, 6.697, 5.535], [9.634, 8.86, 11.214], [0.547, 4.951, 9.443], [0.541, 2.126, 12.133], [8.843, 1.992, 6.201], [10.344, 5.91, 5.918], [7.461, 5.685, 8.733], [9.013, 8.357, 6.18], [1.593, 8.544, 7.904], [6.672, 9.01, 11.222], [6.5, 4.325, 5.58], [5.588, 8.842, 10.019], [9.927, 10.113, 12.219], [5.953, 2.95, 6.182], [1.546, 7.99, 9.409], [6.622, 7.904, 12.385], [3.918, 0.04, 8.767], [9.712, 5.117, 10.362], [8.698, 6.024, 11.23], [4.234, 8.94, 9.15], [9.634, 3.344, 5.711], [9.035, 6.769, 6.382], [1.346, 0.962, 8.573], [1.525, 3.371, 11.743], [5.734, 2.424, 12.35], [6.416, 5.857, 6.001], [0.37, 8.764, 10.188], [2.049, 9.017, 6.422], [6.787, 1.747, 10.032], [10.226, 0.905, 8.604], [7.477, 6.394, 10.192], [4.352, 7.884, 7.874], [3.193, 3.701, 6.53], [1.31, 6.387, 9.44], [4.175, 5.625, 13.831], [0.735, 9.336, 5.564], [2.986, 8.376, 10.046], [4.765, 4.839, 12.54], [9.304, 1.963, 7.77], [6.843, 1.466, 11.64], [8.743, 6.346, 7.955], [9.842, 10.011, 7.877], [1.04, 4.65, 12.622], [4.4, 3.028, 5.617], [8.173, 9.082, 10.552], [3.531, 5.275, 7.011], [5.058, 3.685, 10.167], [3.091, 2.95, 11.929], [7.236, 1.981, 5.865], [2.794, 10.474, 6.529], [9.833, 9.723, 6.277], [7.792, 6.409, 5.427], [9.803, 1.172, 11.709], [8.359, 1.776, 12.147], [3.943, 6.858, 6.637], [9.769, 1.06, 10.108], [7.516, 4.09, 9.05], [9.556, 7.321, 11.827], [2.828, 7.73, 5.824], [3.059, 2.506, 7.652], [2.815, 0.906, 7.882], [6.419, 10.449, 11.926], [8.2, 7.4, 15.259], [5.998, 7.311, 17.41], [3.404, 4.56, 14.839], [2.481, 5.261, 20.262], [0.889, 5.342, 24.022], [9.393, 2.728, 17.077], [9.56, 3.49, 19.042], [0.898, 1.113, 20.356], [2.64, 8.006, 22.917], [7.888, 5.342, 24.022], [0.894, 2.629, 18.953], [0.852, 10.36, 18.761], [7.889, 6.595, 22.438], [9.629, -0.009, 20.567], [9.638, 8.006, 22.92], [6.11, 2.454, 20.864], [7.886, 3.871, 22.634], [6.135, 2.755, 22.924], [0.887, 9.121, 22.634], [9.637, 4.194, 24.449], [7.89, 0.09, 24.028], [7.886, 1.344, 22.446], [2.416, 8.648, 16.858], [0.888, 0.089, 24.028], [6.143, 9.443, 24.449], [2.638, 4.192, 24.452], [2.782, 3.681, 19.01], [2.673, 2.499, 20.77], [7.891, 9.123, 22.631], [6.344, 7.725, 20.544], [7.969, 6.392, 20.264], [3.476, 0.384, 18.288], [6.133, 1.387, 24.4], [8.314, 7.525, 18.515], [2.636, 6.635, 24.39], [0.906, 6.51, 20.366], [6.138, 6.637, 24.392], [4.387, 5.342, 24.02], [6.13, 3.73, 19.216], [4.385, 3.869, 22.632], [9.636, 9.441, 24.452], [9.64, 1.385, 24.4], [2.482, 9.048, 18.844], [0.814, 7.755, 18.822], [6.265, 8.852, 18.641], [2.635, 1.382, 24.403], [9.709, 9.158, 18.978], [6.135, 4.196, 24.446], [4.255, 1.005, 20.406], [4.529, 2.436, 18.955], [2.6, 10.386, 20.613], [2.636, 2.752, 22.927], [0.888, 6.594, 22.437], [4.388, 6.595, 22.436], [2.64, 9.44, 24.447], [5.913, -0.084, 20.235], [9.64, 6.635, 24.394], [9.578, 7.754, 20.785], [2.599, 7.712, 20.777], [0.888, 1.342, 22.445], [4.48, 4.985, 18.835], [4.32, 8.186, 19.065], [9.636, 2.754, 22.926], [4.404, 6.496, 20.227], [4.385, 1.343, 22.445], [6.141, 8.006, 22.918], [9.792, 5.234, 20.054], [4.39, 0.089, 24.027], [4.393, 9.122, 22.633], [9.63, 2.504, 20.8], [7.745, 0.939, 20.367], [0.888, 3.869, 22.635], [1.536, 4.771, 17.684], [7.62, 4.851, 15.516], [1.984, 4.135, 16.019], [7.786, 4.925, 18.382], [1.042, 0.327, 14.936], [1.184, 6.34, 13.56], [6.29, 5.22, 20.566], [7.18, 6.623, 13.774], [5.791, -0.068, 17.299], [5.432, 6.29, 14.571], [0.955, 9.011, 15.676], [3.085, 6.718, 13.359], [5.972, 2.745, 16.98], [7.67, 2.98, 16.01], [3.155, 2.979, 16.997], [1.04, 5.633, 15.386], [7.801, 2.431, 19.035], [4.607, 1.271, 17.066], [7.6, 6.386, 16.871], [7.922, 10.075, 18.814], [8.384, 1.507, 14.963], [10.11, 1.187, 15.906], [4.099, 0.999, 15.474], [9.865, 9.731, 16.771], [0.489, 8.078, 14.014], [0.896, 2.902, 15.405]]}, "run_times": ["melt and quench of 2 cells with the learned potential PET-MAD, 64 runs (170 atoms): 2,104 to 5,144 s each on 4 vCPUs (AMD EPYC, Intel Xeon).", "r²SCAN relaxation, 128 runs (170 atoms): 124 to 938 s each on 16 vCPUs (AMD EPYC, Intel Xeon).", "HSE06 single point, 3 runs (170 atoms): 432 to 1,078 s each on 16 vCPUs (AMD EPYC, Intel Xeon)."]}